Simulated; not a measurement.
{"material": "amorphous SiO₂/largely crystalline HfO₂ with an oxide layer of C, at 10.9×10¹⁴ cations/cm²", "family": "thinner and thicker dipole layers between amorphous silica and largely crystalline hafnia", "design": {"dopant": "C", "codopant": null, "share": 50, "cations": 12}, "added_cations_1e14_per_cm2": {"C": 10.88}, "method": "Learned potentials made this structure. NEP89 quenched the two films, and PET-MAD relaxed them, and then, with every mass set to 25 u, melted the middle of the stack at 5000 K, held it at 3200 K for 4.5 ps, cooled it to 1400 K in 9 ps and then to 100 K, and relaxed it. r²SCAN at 500 eV (PAW, Γ point, dipole correction) then relaxed it for up to 12 steps, towards 0.12 eV/Å. Atoms tagged 0 stayed where the potentials put them, and those tagged 2 moved as one body. The undoped stacks' and crystalline oxides' values were calculated beforehand in the DFT code, with the same PAW files. A threshold shift is the vacuum step of a blank, which is the same stack with a layer of HfO₂, less this stack's. In trials with C alone, at eight cations a cell, no chain of bonds joined the silica to the hafnia in 12 of 16 cells. The shift of such a cell is that of two separate faces with the oxide between them, and not of a bonded gate stack. About half of the carbon was free CO₂. The blank's layer has as many cations as this one. What HSE06 adds to the blank is taken from a blank with eight. No cell was tested for whether bonds still join the silica to the hafnia.", "check_against_measurements": "At this dose the method failed its check. With La, Al and Y, mean shifts from the blank were 0.37 V off, where predicting no shift gives 0.29, though the three came out in the measured order. From the stack with no layer, which wasn't the check's zero, they were 0.20 V off. The measured values were interpolated or scaled from other doses, and the other elements and quantities are unchecked at this one. No measured shift was compared for C.", "limits": "There is no silicon channel, gate metal or fixed charge, and the layer was put at the interface by hand. The potentials have no explicit long-range electrostatics. PET-MAD's energies favour large dipoles more than r²SCAN's do, so it probably exaggerates differences between layers. The slab's free faces can set its gap. The melt's height is fixed by an assumed volume for each oxide, which the added thickness mostly repeats.", "note": "This is one small glass. Its step scatters from glass to glass by 0.6 to 1.2 V, depending on the layer, so only the mean of many is a prediction. A state's shares are as the DFT code divides it among the atoms, and another division would give other shares.", "zero_of_the_shifts": "The blank only adds HfO₂ to HfO₂, which should shift nothing, yet its vacuum step lies 0.41 ± 0.05 V from that of the stack with no layer, for an unknown cause. So the zero of these shifts is unsure by about that much, and those from the blank were mostly more negative than the measured ones.", "r2SCAN": {"vacuum_step_hafnia_less_silica_eV": -0.554, "slab_gap_eV": 4.315, "highest_filled_state_shares": {"Si": 0.0, "O": 0.95, "Hf": 0.02, "C": 0.03}, "lowest_empty_state_shares": {"Si": 0.33, "O": 0.65, "Hf": 0.0, "C": 0.02}, "threshold_shift_V": -1.06, "largest_force_left_eV_per_angstrom": 1.937, "dopants": {"C": {"effective_coordination_number": 2.14, "oxygen_bond_angstrom": 1.18, "share_of_its_oxygens_on_Si": 0.0, "share_of_its_oxygens_on_Hf": 0.27}}, "Si_O_Si_bridges": 47, "oxygens_on_one_Si": 1, "O_O_bonds": 0}, "structure_from_the_learned_potentials": {"cell_angstrom": [10.5, 10.5, 32.0], "elements": "Si O Si O O Si Si O Si O O O O Si O Si O O O O Si O Si O O Si Si Si O O O O Si O O Si O O O Si O O O Si O Si O O O O O O O Si Si O O O O O O O Si Si Si O Si O O Si O O Hf Hf Hf Hf Hf O O O Hf Hf O Hf Hf O O O O O O Hf O O O O O O Hf Hf O Hf O O O O O O Hf O O O Hf O Hf O Hf Hf O O O O O Hf O Hf O O O O O Hf Hf O Hf Hf O O O O O O O O O O C C O C C O O O O O C O O O C O O O C O O O C C C O O C C O O O O O", "tags": "111100101001000000000101111000010101001010100010101100110001111111110011222122222111221121121212111112121112121222121121221212121221122121112122111111111111111111111111111111111111", "positions_angstrom": [[7.155, 4.779, 8.966], [4.896, 2.403, 11.744], [0.645, 1.713, 11.14], [1.392, 6.275, 21.248], [0.617, 8.298, 5.652], [5.634, 7.336, 8.333], [5.664, 3.809, 11.342], [6.863, 6.361, 8.783], [9.229, 8.126, 13.301], [8.092, 10.269, 7.729], [0.619, 5.64, 5.788], [4.904, 8.188, 9.543], [3.835, 1.949, 5.162], [0.667, 4.243, 6.618], [4.625, 6.351, 7.507], [8.202, 0.136, 6.134], [4.425, 3.103, 7.404], [7.179, 9.641, 5.322], [0.771, 4.534, 8.217], [8.822, 2.155, 8.363], [4.677, 1.736, 8.242], [5.93, 4.03, 9.737], [8.435, 2.931, 6.996], [2.342, 9.177, 9.716], [7.26, 3.754, 11.907], [3.242, 5.937, 11.306], [3.717, 1.428, 11.114], [1.352, 7.004, 6.248], [7.817, 1.752, 6.011], [5.42, 7.312, 5.161], [9.778, 3.491, 6.296], [10.185, 9.274, 10.086], [3.579, 0.453, 5.805], [10.278, 0.585, 11.958], [2.006, 3.444, 6.186], [3.73, 8.828, 10.504], [9.753, 10.49, 5.654], [1.272, 7.04, 7.882], [3.483, 7.559, 11.517], [5.799, 8.831, 5.727], [4.065, 10.296, 11.234], [2.869, 7.014, 5.7], [2.208, 1.85, 11.69], [7.788, 0.97, 8.777], [6.238, 1.427, 8.566], [0.658, 9.84, 6.15], [8.504, 4.632, 9.847], [2.009, 0.063, 5.595], [0.315, 6.288, 10.23], [0.725, 9.852, 7.759], [8.121, 0.46, 10.29], [8.578, 9.158, 12.229], [3.978, 0.544, 7.383], [3.627, 3.347, 6.008], [0.367, 6.106, 11.849], [0.902, 1.036, 9.676], [5.976, 8.555, 7.32], [4.214, 4.76, 5.409], [7.401, 4.099, 7.519], [1.888, 5.59, 12.191], [0.058, 7.501, 12.624], [3.765, 1.819, 9.557], [8.819, 4.047, 11.327], [1.305, 5.869, 9.021], [9.255, 10.117, 11.117], [3.482, 10.485, 14.534], [0.964, 9.936, 9.319], [9.596, 5.151, 12.247], [4.566, 9.791, 5.244], [4.319, 6.324, 5.904], [10.062, 2.948, 11.146], [2.771, 5.668, 9.74], [6.925, 4.42, 25.308], [9.512, 2.666, 26.406], [4.262, 9.669, 26.399], [2.64, 4.621, 21.318], [9.515, 9.666, 26.404], [8.366, 0.92, 26.832], [5.516, 6.167, 24.823], [2.794, 6.169, 25.018], [1.678, 4.42, 25.31], [5.246, 6.162, 22.677], [1.408, 4.442, 23.125], [0.208, 2.647, 22.658], [9.512, 6.165, 26.405], [5.556, 4.422, 26.782], [4.132, 7.924, 23.082], [9.418, 4.29, 22.678], [0.306, 7.922, 26.772], [3.857, 6.332, 21.154], [7.675, 6.925, 17.159], [1.679, 7.92, 25.302], [3.921, 9.581, 21.167], [8.364, 4.42, 26.834], [1.397, 7.936, 23.196], [0.305, 4.415, 26.78], [7.755, 8.071, 19.168], [1.439, 0.905, 23.148], [2.708, 7.959, 21.641], [2.752, 0.81, 21.501], [6.68, 9.676, 21.222], [6.928, 7.914, 25.304], [8.493, 7.609, 14.516], [2.792, 2.672, 25.022], [6.988, 2.706, 21.41], [1.443, 9.673, 21.245], [0.164, 10.237, 18.257], [0.267, 2.662, 24.824], [5.422, 2.627, 22.694], [8.046, 6.165, 25.012], [6.61, 6.21, 21.173], [5.513, 2.678, 24.823], [6.929, 0.919, 25.304], [2.791, 9.67, 25.011], [0.018, 9.679, 22.695], [5.555, 0.921, 26.771], [7.968, 0.786, 21.444], [5.295, 9.661, 22.704], [8.366, 7.912, 26.832], [9.64, 2.227, 20.772], [8.041, 2.671, 25.017], [3.115, 7.923, 26.829], [8.169, 1.562, 19.322], [4.262, 2.671, 26.408], [1.76, 2.66, 21.274], [1.676, 0.919, 25.304], [6.665, 7.907, 23.136], [3.115, 0.918, 26.83], [9.109, 6.27, 21.142], [0.264, 9.67, 24.818], [5.556, 7.92, 26.775], [7.955, 7.952, 21.516], [7.866, 4.614, 21.41], [3.115, 4.423, 26.839], [4.264, 6.17, 26.408], [10.494, 6.167, 22.681], [5.514, 9.665, 24.816], [4.141, 0.938, 22.962], [9.409, 0.968, 22.901], [6.644, 4.5, 23.161], [0.271, 6.165, 24.825], [0.913, 2.685, 17.78], [0.306, 0.914, 26.778], [8.038, 9.667, 25.022], [3.835, 3.955, 19.746], [8.599, 3.784, 19.555], [4.316, 0.772, 14.729], [2.631, 7.612, 16.316], [2.855, 0.626, 19.094], [1.069, 3.616, 18.439], [4.864, 4.959, 15.759], [9.674, 4.734, 16.064], [0.327, 8.035, 18.962], [0.84, 1.408, 14.595], [8.486, 1.402, 15.7], [4.572, 5.034, 11.68], [7.98, 0.528, 16.272], [5.041, 2.398, 18.691], [6.675, 0.868, 23.152], [7.726, 4.412, 14.85], [8.801, 2.545, 19.785], [2.342, 7.366, 15.223], [9.171, 9.614, 21.133], [1.218, 4.548, 19.123], [7.707, 7.489, 18.153], [5.146, 1.555, 14.921], [4.416, 10.378, 17.553], [5.253, 5.315, 16.791], [0.427, 0.338, 14.516], [3.682, 0.284, 18.335], [8.698, 4.592, 15.453], [2.911, 7.863, 17.416], [4.159, 4.292, 22.641], [0.243, 9.142, 18.624], [4.47, 2.835, 19.658], [0.026, 9.74, 14.482], [7.494, 10.137, 16.828], [4.443, 4.625, 14.731], [4.414, 2.097, 20.83], [9.384, 7.933, 22.997]]}, "structure_after_r2SCAN": {"cell_angstrom": [10.5, 10.5, 32.0], "elements": "Si O Si O O Si Si O Si O O O O Si O Si O O O O Si O Si O O Si Si Si O O O O Si O O Si O O O Si O O O Si O Si O O O O O O O Si Si O O O O O O O Si Si Si O Si O O Si O O Hf Hf Hf Hf Hf O O O Hf Hf O Hf Hf O O O O O O Hf O O O O O O Hf Hf O Hf O O O O O O Hf O O O Hf O Hf O Hf Hf O O O O O Hf O Hf O O O O O Hf Hf O Hf Hf O O O O O O O O O O C C O C C O O O O O C O O O C O O O C O O O C C C O O C C O O O O O", "tags": "111100101001000000000101111000010101001010100010101100110001111111110011222122222111221121121212111112121112121222121121221212121221122121112122111111111111111111111111111111111111", "positions_angstrom": [[7.155, 4.776, 8.968], [4.894, 2.384, 11.733], [0.634, 1.668, 11.159], [0.851, 5.83, 20.762], [0.617, 8.298, 5.652], [5.634, 7.336, 8.333], [5.66, 3.789, 11.338], [6.863, 6.361, 8.783], [9.186, 8.081, 13.295], [8.092, 10.269, 7.729], [0.619, 5.64, 5.788], [4.879, 8.18, 9.53], [3.835, 1.949, 5.162], [0.667, 4.243, 6.618], [4.625, 6.351, 7.507], [8.202, 0.136, 6.134], [4.425, 3.103, 7.404], [7.179, 9.641, 5.322], [0.771, 4.534, 8.217], [8.822, 2.155, 8.363], [4.677, 1.736, 8.242], [5.925, 4.035, 9.738], [8.435, 2.931, 6.996], [2.3, 9.126, 9.738], [7.256, 3.723, 11.899], [3.236, 5.917, 11.312], [3.708, 1.416, 11.114], [1.352, 7.004, 6.248], [7.817, 1.752, 6.011], [5.42, 7.312, 5.161], [9.778, 3.491, 6.296], [10.143, 9.247, 10.069], [3.579, 0.453, 5.805], [10.281, 0.523, 11.972], [2.006, 3.444, 6.186], [3.705, 8.801, 10.497], [9.753, 10.49, 5.654], [1.272, 7.04, 7.882], [3.499, 7.534, 11.521], [5.799, 8.831, 5.727], [4.032, 10.275, 11.222], [2.869, 7.014, 5.7], [2.199, 1.824, 11.698], [7.788, 0.97, 8.777], [6.238, 1.427, 8.566], [0.658, 9.84, 6.15], [8.501, 4.608, 9.85], [2.009, 0.063, 5.595], [0.314, 6.273, 10.232], [0.725, 9.852, 7.759], [8.116, 0.455, 10.292], [8.543, 9.123, 12.224], [3.978, 0.544, 7.383], [3.627, 3.347, 6.008], [0.355, 6.086, 11.85], [0.893, 0.996, 9.697], [5.976, 8.555, 7.32], [4.214, 4.76, 5.409], [7.401, 4.099, 7.519], [1.882, 5.585, 12.197], [0.034, 7.47, 12.624], [3.763, 1.809, 9.558], [8.816, 4.012, 11.326], [1.305, 5.868, 9.021], [9.229, 10.08, 11.123], [2.95, 9.418, 14.222], [0.936, 9.902, 9.324], [9.608, 5.104, 12.236], [4.566, 9.791, 5.244], [4.319, 6.324, 5.904], [10.039, 2.889, 11.157], [2.766, 5.657, 9.747], [6.398, 4.003, 24.832], [8.986, 2.25, 25.93], [3.735, 9.252, 25.923], [2.104, 4.192, 20.905], [8.988, 9.249, 25.928], [7.839, 0.503, 26.356], [4.989, 5.751, 24.347], [2.268, 5.752, 24.542], [1.152, 4.003, 24.834], [4.724, 5.751, 22.202], [0.878, 4.031, 22.663], [-0.354, 2.225, 22.19], [8.985, 5.748, 25.929], [5.029, 4.005, 26.306], [3.6, 7.52, 22.56], [8.888, 3.865, 22.195], [-0.221, 7.505, 26.296], [3.33, 5.881, 20.69], [6.894, 6.2, 16.871], [1.152, 7.503, 24.826], [3.373, 9.198, 20.673], [7.838, 4.003, 26.358], [0.874, 7.511, 22.696], [-0.222, 3.998, 26.304], [7.174, 7.572, 18.717], [0.901, 0.48, 22.673], [2.179, 7.536, 21.106], [2.192, 0.4, 21.045], [6.138, 9.248, 20.751], [6.401, 7.498, 24.828], [8.367, 7.418, 14.387], [2.265, 2.255, 24.546], [6.424, 2.289, 20.922], [0.888, 9.258, 20.759], [-0.628, 9.756, 17.543], [-0.26, 2.245, 24.348], [4.878, 2.207, 22.213], [7.519, 5.749, 24.536], [6.081, 5.786, 20.692], [4.986, 2.261, 24.347], [6.402, 0.503, 24.828], [2.265, 9.253, 24.535], [-0.514, 9.252, 22.216], [5.028, 0.504, 26.295], [7.422, 0.36, 20.965], [4.746, 9.249, 22.222], [7.839, 7.495, 26.356], [9.054, 1.812, 20.279], [7.514, 2.254, 24.541], [2.588, 7.506, 26.353], [7.588, 1.144, 18.823], [3.736, 2.254, 25.932], [1.178, 2.252, 20.813], [1.149, 0.502, 24.828], [6.134, 7.48, 22.666], [2.588, 0.501, 26.354], [8.579, 5.85, 20.68], [-0.263, 9.254, 24.342], [5.029, 7.503, 26.299], [7.424, 7.531, 21.061], [7.333, 4.192, 20.931], [2.588, 4.006, 26.363], [3.737, 5.753, 25.932], [9.972, 5.751, 22.206], [4.988, 9.248, 24.34], [3.607, 0.534, 22.473], [8.872, 0.552, 22.409], [6.129, 4.087, 22.68], [-0.256, 5.748, 24.349], [0.101, 2.4, 17.281], [-0.221, 0.498, 26.302], [7.511, 9.25, 24.546], [3.129, 3.521, 19.21], [8.031, 3.37, 19.044], [3.938, -0.5, 14.296], [2.164, 6.745, 17.427], [2.037, 0.245, 18.655], [0.313, 3.361, 17.887], [4.356, 3.911, 15.84], [9.505, 4.902, 15.776], [-0.498, 7.581, 18.341], [0.598, 1.079, 14.733], [7.96, 0.507, 15.314], [4.564, 5.008, 11.689], [7.342, -0.255, 15.935], [4.155, 1.86, 18.105], [6.143, 0.455, 22.666], [7.484, 4.382, 14.774], [8.226, 2.129, 19.282], [1.995, 6.211, 16.398], [8.632, 9.193, 20.651], [0.52, 4.318, 18.515], [7.026, 6.873, 17.789], [4.921, 0.083, 14.364], [3.468, 9.766, 17.112], [4.585, 4.574, 16.764], [0.206, 0.027, 14.5], [2.811, -0.203, 17.896], [8.485, 4.677, 15.276], [2.357, 7.301, 18.447], [3.636, 3.865, 22.181], [-0.571, 8.673, 17.956], [3.73, 2.383, 19.119], [-0.144, 9.418, 14.35], [6.731, 9.471, 16.535], [4.118, 3.25, 14.902], [3.799, 1.713, 20.32], [8.852, 7.517, 22.529]]}, "run_times": ["melt and quench of 2 cells with the learned potential PET-MAD, 64 runs (180 atoms): 2,877 to 6,051 s each on 4 vCPUs (AMD EPYC, Intel Xeon).", "r²SCAN relaxation, 117 runs (180 atoms): 285 to 1,718 s each on 16 vCPUs (AMD EPYC, Intel Xeon).", "HSE06 single point, 3 runs (180 atoms): 545 to 676 s each on 16 vCPUs (AMD EPYC).", "r²SCAN relaxation, 4 runs (180 atoms): 902 to 1,943 s each on 16 vCPUs (AMD EPYC, Intel Xeon)."]}